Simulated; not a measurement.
{"formula": "PbFeO(BO3)", "space_group": "Pnma", "property": "the elastic constants, and the bulk, shear and Young's moduli", "method": {"name": "small strains, starting from the crystal as relaxed in LAK", "program": "VASP 6.6.1", "run_in": "LAK", "as_run": ["VASP strained the relaxed crystal, in LAK."], "by_quantity": ["bulk modulus: LAK, Hill's mean"], "in_general": "The cell is strained slightly along each independent direction, its atoms are relaxed, and the elastic constants are read from the stresses, in the ground state's own method and magnetic order. The moduli are Hill's means for a dense polycrystal at 0 K. They say how a perfect crystal gives at first, and nothing of when it yields or breaks. Our DFT code, VASP or ABINIT gives the forces and stresses, and our own scripts fit the constants to them. Outside our DFT code they also relax the atoms, and they correct VASP's stress for its cutoff."}, "notes": ["VASP strained the relaxed crystal, in LAK."], "caution": "Some of these results are doubtful; see the notes after them.", "values": {"bulk_modulus_in_GPa": 78, "shear_modulus_in_GPa": 40, "Young's_modulus_in_GPa": 102}, "structure": {"cell": {"a": 7.022, "b": 6.044, "c": 8.511}, "sites": [["Pb", "4c", 0.057, 0.25, 0.3556], ["Fe", "4a", 0, 0, 0], ["B", "4c", 0.2801, 0.25, 0.7655], ["O", "4c", 0.1858, 0.25, 0.9082], ["O", "4c", 0.3967, 0.25, 0.3881], ["O", "8d", 0.1706, 0.5516, 0.1949]], "relaxed_in": "LAK", "starting_structure": "a measured one from the Crystallography Open Database"}, "notes_on_the_results": {"notes": ["Elastic constants in GPa (atoms relaxed under strains of about 1%, x along a and y in the plane of a and b): C₁₁ = 75.8, C₁₂ = 40.1, C₁₃ = 73.8, C₂₂ = 201, C₂₃ = 77.5, C₃₃ = 129, C₄₄ = 69.3, C₅₅ = 56.9, C₆₆ = 44.2.", "A polycrystal, by Hill's mean: bulk modulus 78.2 GPa, shear modulus 39.9 GPa, Young's modulus 102 GPa, Poisson's ratio 0.28. The crystal is so anisotropic that the mean is only a rough guide, since Reuss's and Voigt's bounds put the shear modulus between 31.4 and 48.3 GPa."]}, "run_times": {"this_calculation": ["The learned potential PET-OMat, finite-difference Hessian to precondition DFT's relaxation, 7 runs (28 atoms): 12 to 14 s each on 4 vCPUs (AMD EPYC), summing to 93 s.", "VASP, LAK relaxation in a fixed cell for the elastic constants, 7 runs (28 atoms, 60 k-points, spin-polarised): from 25 min (2 steps) to 2.1 h (7 steps) on 32 vCPUs (AMD EPYC), summing to 7.7 h.", "Together these used 246 vCPU-hours."]}}